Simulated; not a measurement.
{"formula": "Hg2CrF8", "space_group": "C2/m", "property": "band gap", "method": {"name": "HSE06, without phonons or spin–orbit coupling, but for the values that name the coupling", "program": "dft", "known_error": "In our tests on 44 magnetic insulators of 3d metals, HSE06 missed the measured gap, mostly an edge of absorption, by 0.7 eV on average, and was usually too wide."}, "notes": ["The least direct gap is taken within one spin.", "HSE06's band edges were sought on its k-mesh, at points where the ground state's bands lie at or near their edges, and where its own levels pointed to a narrower gap. So a place that symmetry doesn't fix is usually taken from those bands, and is only rough.", "Excitations within a partly filled d shell can absorb light far below this gap.", "That is with the moments along c, and is only an estimate, since a magnet's band edges may be other states in the two methods.", "Coordinates of k are in the reciprocal axes of the conventional cell.", "The remaining notes are on the crystal's structure and ground state.", "r²SCAN+U+rVV10 can choose the wrong magnetic order, or give one to a crystal that really has none."], "caution": "The crystal's structure or ground state is in some doubt; see the notes after the results.", "structure": {"cell": {"a": 9.321, "b": 7.266, "c": 4.536, "beta": 96.82}, "sites": [["Hg", "4i", 0.3492, 0, 0.2076], ["Cr", "2a", 0, 0, 0], ["F", "4i", 0.1316, 0, 0.344], ["F", "4i", 0.4084, 0, 0.7305], ["F", "8j", 0.113, 0.174, 0.8608]], "relaxed_in": "r²SCAN+U+rVV10 (U = 1 eV on Cr)", "starting_structure": "a calculated one from the Alexandria database"}, "values": {"band_gap_eV": 2.68, "gap_type": "indirect", "valence_top_at": "near k = (0.23, 0, −0.34)", "conduction_bottom_at": "zone-boundary point k = (1, 0, 0)", "least_direct_gap_eV": 2.76, "least_direct_gap_at": "near k = (0.23, 0, −0.34)", "band_gap_with_spin_orbit_eV": 2.62, "sizes_of_the_largest_moments_within_atomic_spheres_μB": {"Cr": 1.64}}, "ground_state": {"method": "r²SCAN+U+rVV10", "program": "dft", "energy_above_hull_meV_per_atom": 33, "band_gap_eV": 1.09, "band_gap_with_spin_orbit_eV": 1.03, "magnetic_order": "ferromagnetic", "kind_of_order_is_decided_in_this_method": false}, "notes_on_the_results": {"notes": ["Both edges belong to the majority spin.", "The gap with spin–orbit coupling is HSE06's, less the 0.06 eV that the coupling takes from the gap in r²SCAN+U+rVV10 on this structure.", "The remaining notes are on the crystal's structure and ground state.", "The magnetic order is undecided, since the lowest states are too close to rank with confidence.", "The gap depends on the order: in r²SCAN+U+rVV10 and on the same k-points, another state, with opposed spins and no net moment, has a gap that is 0.10 eV wider."]}, "run_times": {"this_property": ["HSE06 single point with band energies (11 atoms, 54 k-points, bands at 9 k-points, spin-polarised): 39 s on 16 vCPUs (Intel Xeon)."]}}